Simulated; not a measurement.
{"formula": "CsNaTiO3", "space_group": "Cmcm", "property": "point defect", "of": {"defect": "Na on Ti's site"}, "method": {"name": "r²SCAN supercell at one k-point, searched from several starting structures in PBEsol, corrected for its size, and set against HSE06's band edges", "program": "VASP 6.6.1, with our DFT code for the band edges and the permittivity, and pydefect 0.10.1 for the correction"}, "notes": ["Charges from +1 to −3 were calculated, in a supercell of 72 atoms whose images lie 11.2 Å apart. There, at one mean-value k-point, away from Γ, VASP relaxed 21 defect structures with PBEsol, and then, with r²SCAN, the best at each charge that the defect held. A relaxation stops, often at its first step in the second functional, once it is predicted to gain under 4 meV more in the first or 8 meV in the second, and that gain is counted. One that runs out of steps may have up to 50 meV left. The size correction (after Kumagai and Oba) uses a static permittivity of 7.4 to 16.1 by axis.", "The remaining notes are on the crystal's structure and ground state.", "In a wide-gap oxide of Ti, V, Nb, Ta, Mo or W, the gap in r²SCAN is typically 0 to 15% below the measured edge of absorption, by our tests."], "caution": "Some of these results are doubtful; see the notes after them.", "values": {"host_band_gap_eV": 5.16, "stable_charges": [0, -1, -2, -3], "further_charges_may_be_stable": true, "transition_levels": [{"charges": "0/-1", "above_valence_band_eV": 1.79, "below_conduction_band_eV": 3.37}, {"charges": "-1/-2", "above_valence_band_eV": 2.27, "below_conduction_band_eV": 2.89}, {"charges": "-2/-3", "above_valence_band_eV": 3.53, "below_conduction_band_eV": 1.64}], "formation_energy_with_fermi_level_at_valence_band_top_eV": {"0": 3.09, "-1": 4.88, "-2": 7.15, "-3": 10.68}, "formation_energy_with_fermi_level_in_mid_gap_eV": 1.99, "growth_for_these_energies": {"favours_the_defect": "most", "chemical_potentials_from_elements_at_0_K_eV": {"Na": -1.85, "Ti": -9.01}, "in_equilibrium_with": ["O₂ gas at 1000 K and 1 bar", "solid Cs₆Ti₂O₇ from the Materials Project", "solid Na₄TiO₄ from the Materials Project"]}, "opposite_growth": {"chemical_potentials_from_elements_at_0_K_eV": {"Na": -0.16, "Ti": -0.56}, "in_equilibrium_with": ["elemental Cs", "solid Cs₂TiO₃ (structure by analogy)", "solid Na₆Ti₇O₁₄ (structure by analogy)"], "adds_to_formation_energy_eV": 6.75}, "unpaired_electrons": {"0": 1, "-1": 0, "-2": 1, "-3": 0}}, "structure": {"cell": {"a": 6.007, "b": 11.207, "c": 5.627}, "sites": [["Cs", "4c", 0, 0.2317, 0.25], ["Na", "4c", 0, 0.9265, 0.25], ["Ti", "4c", 0, 0.5484, 0.25], ["O", "4c", 0, 0.7045, 0.25], ["O", "8e", 0.2885, 0, 0]], "relaxed_in": "r²SCAN", "starting_structure": "a calculated one from the Materials Project"}, "ground_state": {"method": "r²SCAN", "program": "our DFT code", "energy_above_hull_meV_per_atom": 0, "magnetic_order": "none"}, "notes_on_the_results": {"notes": ["Aligned by the mean electrostatic potential, HSE06's valence-band top lies 0.71 eV below r²SCAN's, and its conduction-band bottom 0.53 eV above r²SCAN's, whose gap is 3.92 eV with the supercell's settings. Unless it is said below, a deep level stays put while those edges move, so its depth changes by that edge's shift.", "At a charge of −3, it has 5 O at 2.21 to 2.29 Å, where Ti had 5 O at 1.75 to 1.97 Å. At a charge of −2, with one unpaired electron and 85% of the atoms' spin on one O, it has 5 O at 2.25 to 2.30 Å, where Ti had 5 O at 1.75 to 1.97 Å. At a charge of −1, it has 5 O at 2.15 to 2.29 Å, where Ti had 5 O at 1.75 to 1.97 Å, and one O atom has moved 2.4 Å off its site, and two O have formed a bond of 1.50 Å. At a charge of 0, with one unpaired electron and 82% of the atoms' spin on two O, it has 5 O at 2.14 to 2.41 Å, where Ti had 5 O at 1.75 to 1.97 Å, and one O atom has moved 2.5 Å off its site, and two O have formed a bond of 1.36 Å. At a charge of +1, it has 5 O at 2.17 to 2.42 Å, where Ti had 5 O at 1.75 to 1.97 Å, and one O atom has moved 2.5 Å off its site, and two O have formed a bond of 1.40 Å.", "At a charge of −1 the defect can capture an electron from the conduction-band bottom, which frees 2.89 eV. Its luminescence isn't settled, since with the atoms held the charge of −2 didn't stay on the defect, so these numbers are only for information. The atoms then rearrange, by 12.2 amu^½ Å in mass-weighted distance, and give 2.92 eV to phonons, which is more than that, so it gives off no light. An atom moves by 1.5 Å or more, so that distance is too long if a like site lies nearer. By the forces that set off that motion, the phonons' mean energy is 10 meV, and so the Huang–Rhys factor is 295. The two states' parabolas cross 0.00 eV up, which is the classical barrier to capture without light. Any error in HSE06's gap passes into these energies.", "At a charge of +1, but for the move of the valence-band top to HSE06's, holes are bound hardly more deeply than in the perfect crystal, if at all, and may lie on the host. So that charge isn't counted. Whether a charge more positive than 0 is stable isn't known, since that turns on an energy that this method can't give.", "These numbers aren't settled, and are only for information. With the Fermi level at the valence-band top, the formation energy came out at 2.71 eV at a charge of +1. Counted from the valence-band top, the runs put the level (+1/0) at 0.37 eV.", "O₂ is taken as no richer than at 1000 K and 1 bar, and all else is at 0 K. With the Fermi level less than 1.60 eV below the conduction-band bottom its energy is below zero, so it would form until it had pushed the Fermi level back. The supercell's shape and volume were held, and the strain around this Na reaches its images, so the formation energies may be too high or too low.", "The size correction reaches 2.0 eV, so the energy at a charge of −3 is less sure. This Na has no valence electron left to give once the defect's charge is −3, so at −1 and +1 the further holes are on the host's atoms. Only the nearest neighbours are listed, so longer bonds may be left out. In such a compound of Ti, HSE06's gap may be too wide as well as too narrow, and the levels' depths err with it. The edges' error also passes into the formation energies of charged states, and of those with a shallow or localised carrier."], "on_the_method": {"known_error": "This sort of defect wasn't checked systematically, but donors' levels deeper than 0.1 eV were 0.4 eV from measured ones on average, and anion vacancies' 0.6 eV; formation energies were 0.5 eV off for Schottky and Frenkel pairs, nearly all in halides, and a like calculation of neutral oxygen vacancies was 0.8 eV off."}}, "run_times": {"this_property": ["Our DFT code, r²SCAN single point (12 atoms, 48 k-points): 11 s on 4 vCPUs (Intel Xeon).", "Our DFT code, HSE06 single point with band energies, 2 runs (12 atoms, 36 k-points, bands at 1 k-point): 20 s each on 16 vCPUs (AMD EPYC).", "Our DFT code, r²SCAN single point with band energies (12 atoms, 90 k-points, bands at 4 k-points): 15 s on 4 vCPUs (Intel Xeon).", "Our DFT code, r²SCAN DFPT Γ-point phonons, permittivity and Born charges with their ground state (12 atoms, 48 k-points, further k-points of its own for the field's response): 19 s on 16 vCPUs (AMD EPYC).", "pydefect, finite-size charge corrections, 24 runs: 2 to 4 s each on 4 vCPUs, summing to 64 s.", "Its runs, timed or not, include those on the perfect crystal, and any on an element, but not those behind its hull of competing phases."]}}